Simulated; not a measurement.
{"formula": "CaNiAl5", "space_group": "P4/mmm", "property": "relaxed structure and formation energy", "method": {"name": "r²SCAN", "program": "dft", "known_error": "On alloys and other crystals with few anions or none in our tests, it missed measured formation enthalpies by 0.05 eV per atom and volumes by 1.5% on average. Its competing phases and elements may have used any of our builds. Put on one zero, their energies agreed within 0.13 meV per atom in nine of ten, but about one magnetic run in fifty ended in another state."}, "notes": ["A learned potential took the relaxation's first steps, and DFT finished it. No distortion of lower symmetry was looked for, except any that an order of spins or orbitals brings, so the crystal may be unstable against one.", "The hull is built from a list of measured and predicted phases of these elements, in the same method. Most of those were relaxed by a learned potential and then loosely by DFT, which in a few left the potential's cell as it was.", "In our tests the cohesive energies of 22 transition metals missed by 0.4 eV per atom on average, and a compound carries its elements' errors in proportion.", "The states at the Fermi level are averaged over about 0.1 eV.", "A label such as Al1 counts that element's sites, in the structure's order.", "The formation energy is relative to fcc Ca, ferromagnetic fcc Ni and fcc Al.", "Our list of phases has no other structure of this formula, so none was compared."], "structure": {"cell": {"a": 4.213, "c": 6.806}, "sites": [["Ca", "1a", 0, 0, 0], ["Ni", "1b", 0, 0, 0.5], ["Al", "1c", 0.5, 0.5, 0], ["Al", "4i", 0, 0.5, 0.307]], "relaxed_in": "r²SCAN", "before_relaxation": {"source": "a calculated one from the Alexandria database", "space_group": "P4/mmm", "cell": {"a": 4.241, "c": 6.835}, "sites": [["Ca", "1a", 0, 0, 0], ["Ni", "1b", 0, 0, 0.5], ["Al", "1c", 0.5, 0.5, 0], ["Al", "4i", 0, 0.5, 0.3067]]}}, "values": {"formation_energy_eV_per_atom": -0.319, "energy_above_hull_meV_per_atom": 77, "cohesive_energy_eV_per_atom": 3.85, "band_gap_eV": 0.0, "states_at_fermi_level_per_eV_per_atom": 0.27, "unenhanced_sommerfeld_coefficient_mJ_per_K2_per_mol_of_atoms": 0.64, "density_g_per_cm3": 3.21, "volume_Å3_per_atom": 17.25, "magnetic_order": "none", "dimensions_of_bonding": 3, "is_polar": false, "nearest_neighbours_Å": {"Ni–Al": 2.48, "Al–Al": 2.63, "Ca–Al": 2.97}, "neighbours": {"Ca": "12 Al (8 at 2.97 and 4 at 2.98 Å)", "Ni": "8 Al at 2.48 Å [cube]", "Al1": "8 Al at 2.97 Å and 4 Ca at 2.98 Å [cuboctahedron]", "Al2": "2 Ni at 2.48 Å, 7 Al (1 at 2.63, 2 at 2.97 and 4 at 2.98 Å) and 2 Ca at 2.97 Å"}, "shortest_distances_of_other_pairs_Å": {"Ca–Ni": 3.4}, "lowest_mixture_of_other_formulas": [{"formula": "CaNi2Al8", "space_group": "Pbam", "share_of_atoms": 0.786, "formation_energy_eV_per_atom": -0.405, "structure_is_from": "the Materials Project"}, {"formula": "CaAl2", "space_group": "Fd-3m", "share_of_atoms": 0.214, "formation_energy_eV_per_atom": -0.363, "structure_is_from": "the Materials Project"}], "energy_above_that_mixture_meV_per_atom": 77}, "notes_on_the_results": {"notes": ["No lower state came from starting with parallel or opposed spins."]}, "run_times": {"relaxation_and_ground_state": ["The learned potential PET-OMat, first guess at the structure, which DFT may not use (7 atoms): 6 s on 4 vCPUs (AMD EPYC).", "r²SCAN single point, 9 runs: from 7 s (7 atoms, 294 k-points, light settings) to 13 s (14 atoms, 147 k-points, spin-polarised, light settings) on 4 vCPUs (AMD EPYC), summing to 91 s.", "r²SCAN single point (14 atoms, 144 k-points, spin-polarised, light settings): 8 s on 16 vCPUs (AMD EPYC).", "r²SCAN relaxation (7 atoms, 300 k-points, 6 steps): 11 s on 4 vCPUs (AMD EPYC).", "r²SCAN single point with band energies (7 atoms, 384 k-points, bands at 186 k-points): 14 s on 4 vCPUs (AMD EPYC).", "Together these used 10 vCPU-minutes."]}}